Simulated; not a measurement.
{"formula": "YCuS2", "space_group": "P2_12_12_1", "property": "relaxed structure and formation energy", "method": {"name": "r²SCAN", "program": "dft", "known_error": "On compounds other than oxides and halides in our tests, it missed measured formation enthalpies by 0.06 eV per atom and volumes by 1.6% on average. Its competing phases and elements may have used one too. Put on one zero, their energies agreed within 0.13 meV per atom in nine of ten, but about one magnetic run in fifty ended in another state."}, "notes": ["A learned potential took the relaxation's first steps, and DFT finished it. No distortion of lower symmetry was looked for, except any that an order of spins or orbitals brings, so the crystal may be unstable against one.", "The hull is built from a list of measured and predicted phases of these elements, in the same method. Most of those were relaxed by a learned potential and then loosely by DFT, which in a few left the potential's cell as it was.", "In our tests the cohesive energies of 22 transition metals missed by 0.4 eV per atom on average, and a compound carries its elements' errors in proportion.", "A label such as S1 counts that element's sites, in the structure's order.", "The formation energy is relative to hcp Y (ferromagnetic in r²SCAN, unlike the real metal; the moments lower that metal by about 40 meV per Y atom), fcc Cu and orthorhombic S₈.", "r²SCAN puts Cu's and Ag's filled d levels too high, so such a compound's gap is typically 0.6 to 1.1 eV too narrow, and can close."], "values": {"formation_energy_eV_per_atom": -1.552, "energy_above_hull_meV_per_atom": 52, "cohesive_energy_eV_per_atom": 5.03, "band_gap_eV": 1.34, "gap_is_direct": true, "least_direct_gap_eV": 1.34, "density_g_per_cm3": 4.49, "volume_Å3_per_atom": 20.02, "magnetic_order": "none", "dimensions_of_bonding": 3, "is_polar": false, "nearest_neighbours_Å": {"Cu–S": 2.38, "Y–S": 2.65}, "neighbours": {"Y": "6 S at 2.65 to 2.80 Å and 3 Cu (1 at 3.21, 1 at 3.24 and 1 at 3.33 Å) [YS₆ octahedron, angles 80 to 101°]", "Cu": "4 S at 2.38 to 2.44 Å and 3 Y (1 at 3.21, 1 at 3.24 and 1 at 3.33 Å) [CuS₄, with angles of 93 to 131°]", "S1": "2 Cu at 2.39 and 2.40 Å (128° apart) and 3 Y (1 at 2.65 and 2 at 2.74 Å)", "S2": "2 Cu at 2.38 and 2.44 Å (109° apart) and 3 Y (1 at 2.72, 1 at 2.76 and 1 at 2.80 Å)"}, "shortest_distances_of_other_pairs_Å": {"Y–Y": 3.82, "Cu–Cu": 3.93}, "lowest_mixture_of_other_formulas": [{"formula": "YCu3S3", "space_group": "R-3", "share_of_atoms": 0.583, "formation_energy_eV_per_atom": -1.014, "structure_is_from": "the Materials Project"}, {"formula": "Y2S3", "space_group": "Ia-3", "share_of_atoms": 0.417, "formation_energy_eV_per_atom": -2.408, "structure_is_by_analogy": true}], "energy_above_that_mixture_meV_per_atom": 44}, "measured": ["Measured on YCuS2 (Pnma): volume 21.06 Å³/atom (diffraction)."], "structure": {"cell": {"a": 4.21, "b": 6.059, "c": 12.557}, "sites": [["Y", "4a", 0.2272, 0.1862, 0.1233], ["Cu", "4a", 0.008, 0.3111, 0.6287], ["S", "4a", 0.2266, 0.1127, 0.7767], ["S", "4a", 0.2331, 0.5241, 0.9804]], "relaxed_in": "r²SCAN", "before_relaxation": {"source": "a calculated one from the Materials Cloud three-dimensional crystals database, as copied in the data set Massive Atomic Diversity", "space_group": "P2_12_12_1", "cell": {"a": 4.202, "b": 5.92, "c": 12.355}, "sites": [["Y", "4a", 0.2352, 0.1845, 0.1216], ["Cu", "4a", 0.0044, 0.3113, 0.6311], ["S", "4a", 0.2343, 0.1152, 0.7779], ["S", "4a", 0.2376, 0.5304, 0.9803]]}}, "notes_on_the_results": {"notes": ["Through its 6 S, Y shares edges with 4 Y and 3 Cu, and corners with 4 Y (Y–S–Y 125 to 134°) and 6 Cu. Through its 4 S, Cu shares edges with 3 Y, and corners with 6 Y and 4 Cu (Cu–S–Cu 109 to 128°).", "The crystal lies 52 meV per atom above another structure of this formula, one from the Materials Project in space group Pnma. That structure has a formation energy of −1.603 eV per atom and 20.7 Å³ per atom, and is listed with 16 atoms in its primitive cell. On its own mesh of k-points, that structure's gap is 1.9 eV in r²SCAN. The Materials Project or the COD lists a sample in that space group.", "The Y₂S₃ in the mixture lies 9 meV per atom below a measured form, which is in space group P2_1/m (COD 4030479).", "No moments survive from a start with parallel spins.", "The band gap is direct, at Γ."]}, "run_times": {"relaxation_and_ground_state": ["r²SCAN single point, 2 runs (16 atoms): 27 s (30 k-points, spin-polarised) and 31 s (150 k-points) on 4 vCPUs (AMD EPYC).", "r²SCAN relaxation (16 atoms, 30 k-points, 5 steps): 27 s on 4 vCPUs (AMD EPYC).", "r²SCAN single point with band energies (16 atoms, 30 k-points, bands at 72 k-points): 17 s on 16 vCPUs (AMD EPYC).", "r²SCAN single point with band energies (16 atoms, 30 k-points, bands at 4 k-points): 15 s on 4 vCPUs (AMD EPYC).", "Together these used 11 vCPU-minutes."]}}